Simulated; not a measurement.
{"formula": "YS", "space_group": "Fm-3m", "property": "relaxed structure and ground state", "method": {"name": "rev-vdW-DF2", "program": "VASP 6.6.1", "in_general": "The crystal is relaxed with density functional theory in VASP, a plane-wave PAW code, using rev-vdW-DF2, a nonlocal van der Waals functional, with spin. DFT starts from a learned potential's guess (PET-MAD or PET-OMat) where that lies near the starting structure, and from the starting structure too where the guess goes far. A few collinear magnetic orders are tried wherever a moment survives, and the relaxation keeps the starting symmetry unless such an order lowers it. All this is at 0 K, for perfectly ordered crystals, without zero-point energy, spin–orbit coupling or a Hubbard U. VASP gives the energies, forces and stresses, and our own optimiser moves the atoms and the cell, with the stress corrected for the finite cutoff."}, "structure": {"cell": {"a": 5.501}, "sites": [["Y", "4a", 0, 0, 0], ["S", "4b", 0.5, 0.5, 0.5]], "relaxed_in": "rev-vdW-DF2", "starting_structure": "a measured one from the Crystallography Open Database", "before_relaxation": {"space_group": "Fm-3m", "cell": {"a": 5.487}, "sites": [["Y", "4a", 0, 0, 0], ["S", "4b", 0.5, 0.5, 0.5]]}}, "values": {"volume_Å3_per_atom": 20.81, "density_g_per_cm3": 4.83, "formation_energy_eV_per_atom": -2.163, "band_gap_eV": 0.0, "magnetic_order": "none"}, "measured": ["Measured at an unlisted temperature: a = 5.487 Å (High Temperature Science 2, 398, 1970; COD 1539528). The relaxed volume is 0.8% larger."], "notes_on_the_results": {"notes": ["Relaxed YS: space group Fm-3m, 2 atoms in the primitive cell, 20.81 Å³ per atom, 4.83 g/cm³", "Neighbours: Y has 6 S at 2.75 Å [YS₆ octahedron]. S has 6 Y at 2.75 Å. The shortest Y–Y distance is 3.89 Å.", "Formation energy: −2.163 eV per atom, from hcp Y (space group P6_3/mmc) and orthorhombic S₈ (space group Fddd).", "Magnetism: no moments. No lower state came from starting with parallel spins. The first, coarse run had moments, which died in the relaxation.", "Band gap (rev-vdW-DF2): none, so it is a metal. The density of states at the Fermi level, averaged over about 0.1 eV, is 0.46 per eV per atom."]}, "run_times": {"this_calculation": ["VASP, rev-vdW-DF2 single point, 3 runs (2 atoms, light settings): from 9 s (1,024 k-points) to 23 s (1,024 k-points, spin-polarised) on 16 vCPUs (AMD EPYC), summing to 48 s.", "The learned potential PET-OMat, finite-difference Hessian to precondition DFT's relaxation, 3 runs (2 atoms): 7 to 8 s each on 4 vCPUs (AMD EPYC), summing to 23 s.", "VASP, rev-vdW-DF2 relaxation, 3 runs (2 atoms, 3 steps): from 50 s (14×14×14 k-mesh) to 1.7 min (10×10×10 k-mesh, spin-polarised) on 16 vCPUs (AMD EPYC), summing to 3.8 min.", "VASP, rev-vdW-DF2 single point with band energies (2 atoms, 1,024 k-points, bands at 108 k-points): 20 s on 16 vCPUs (AMD EPYC).", "Together these used 80 vCPU-minutes."]}}